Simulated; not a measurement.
{"formula": "C24H22CuN4O4", "space_group": "P-1", "property": "relaxed structure and formation energy", "method": {"name": "r²SCAN+rVV10", "program": "dft", "known_error": "On molecular and organic crystals with hydrogen in our tests, none with a Hubbard U, it put 14 formation energies 0.1 eV per atom below their measured enthalpies, and made volumes 5% too small, on average. Its competing phases and elements may have used any of our builds. Put on one zero, their energies agreed within 0.13 meV per atom in nine of ten, but about one magnetic run in fifty ended in another state."}, "notes": ["The hull is built from a list of measured and predicted phases of these elements, in the same method. Most of those were relaxed by a learned potential and then loosely by DFT, which in a few left the potential's cell as it was.", "In our tests the cohesive energies of 22 transition metals missed by 0.4 eV per atom on average, and a compound carries its elements' errors in proportion.", "The formation energy leaves out zero-point energy, which matters with so much hydrogen.", "The cohesive energy is relative to free atoms, and not to free molecules.", "An organic compound can lie far above the hull and still keep, since its bonds change only over high barriers.", "The groups are judged by their atoms' distances, and leave out bonds to metals.", "A label such as N1 counts that element's sites, in the structure's order.", "The formation energy is relative to N₂ molecules, H₂ molecules, fcc Cu, graphite and O₂ molecules.", "Our list of phases has no other structure of this formula, so none was compared.", "r²SCAN binds monovalent Cu in oxides too weakly against divalent Cu and the metal, by about 0.1 eV for each Cu atom in our test against measurement. So it makes Cu₂O unstable against CuO and Cu, though the real one is stable.", "Without a U, the gap in r²SCAN+rVV10 of a compound with moments on an open d shell can be several times too narrow.", "r²SCAN+rVV10 can choose the wrong magnetic order, or give one to a crystal that really has none."], "caution": "Some of these results are doubtful; see the notes after them.", "values": {"formation_energy_eV_per_atom": -0.142, "energy_above_hull_meV_per_atom": 213, "cohesive_energy_eV_per_atom": 5.07, "band_gap_eV": 1.47, "gap_is_direct": false, "least_direct_gap_eV": 1.48, "density_g_per_cm3": 1.63, "volume_Å3_per_atom": 9.16, "magnetic_order": "ferromagnetic", "kind_of_order_is_decided_in_this_method": false, "net_moment_μB_per_formula_unit": 1.0, "covalent_groups_of_non_metals_per_formula_unit": {"C12H11N2O2": 2}, "dimensions_of_bonding": 0, "is_polar": false, "nearest_neighbours_Å": {"H–C": 1.08, "C–O": 1.27, "N–C": 1.31, "C–C": 1.39, "Cu–O": 1.92}, "neighbours": {"N1": "1 C at 1.31 Å and 1 N at 1.39 Å (C–N–N 106°)", "N2": "2 C at 1.37 and 1.40 Å and 1 N at 1.39 Å", "H1, H2, H3, H4, H5, H6, H7, H8, H9, H10 and H11": "1 C at 1.08 to 1.10 Å", "Cu": "4 O at 1.92 Å [CuO₄ square, angles 86 to 94°]", "C1, C2, C3, C10 and C12": "1 H at 1.08 Å and 2 C at 1.39 to 1.40 Å (C–C–C 119 to 121°)", "C4 and C6": "3 H at 1.09 to 1.10 Å and 1 C at 1.48 to 1.50 Å", "C5": "1 O at 1.27 Å and 2 C at 1.41 and 1.50 Å", "C7 and C8": "2 C at 1.40 to 1.48 Å and 1 N at 1.31 to 1.40 Å", "C9": "1 O at 1.27 Å, 1 N at 1.37 Å and 1 C at 1.42 Å", "C11": "3 C (1 at 1.41, 1 at 1.42 and 1 at 1.43 Å)", "O1 and O2": "1 C at 1.27 Å and 1 Cu at 1.92 Å (C–O–Cu 121 to 129°)"}, "lowest_mixture_of_other_formulas": [{"formula": "NH3·H2O", "space_group": "Pbca", "share_of_atoms": 0.509, "formation_energy_eV_per_atom": -0.675}, {"formula": "C", "share_of_atoms": 0.427}, {"formula": "CH4", "space_group": "I-43m", "share_of_atoms": 0.045, "formation_energy_eV_per_atom": -0.258, "structure_is_from": "the Materials Project"}, {"formula": "Cu", "share_of_atoms": 0.018}], "energy_above_that_mixture_meV_per_atom": 213}, "structure": {"cell": {"a": 6.41, "b": 7.034, "c": 11.36, "alpha": 92.41, "beta": 98.16, "gamma": 95.72}, "sites": [["N", "2i", 0.2556, 0.6735, 0.9454], ["N", "2i", 0.4012, 0.7471, 0.8747], ["H", "2i", 0.0089, 0.701, 0.767], ["H", "2i", 0.1093, 0.3037, 0.4504], ["H", "2i", 0.0867, 0.5394, 0.1127], ["H", "2i", 0.1549, 0.7505, 0.4109], ["H", "2i", 0.1882, 0.1224, 0.6567], ["H", "2i", 0.2135, 0.7321, 0.2104], ["H", "2i", 0.2422, 0.3694, 0.702], ["H", "2i", 0.3295, 0.5144, 0.2052], ["H", "2i", 0.3447, 0.1914, 0.2915], ["H", "2i", 0.4542, 0.2271, 0.702], ["H", "2i", 0.4625, 0.1935, 0.5071], ["Cu", "1a", 0, 0, 0], ["C", "2i", 0.0584, 0.7211, 0.584], ["C", "2i", 0.1229, 0.7211, 0.7058], ["C", "2i", 0.2062, 0.751, 0.5061], ["C", "2i", 0.2405, 0.6129, 0.1515], ["C", "2i", 0.2669, 0.1805, 0.8431], ["C", "2i", 0.2911, 0.2266, 0.718], ["C", "2i", 0.3389, 0.7511, 0.7512], ["C", "2i", 0.3558, 0.6845, 0.0551], ["C", "2i", 0.4066, 0.1915, 0.0585], ["C", "2i", 0.4203, 0.7812, 0.552], ["C", "2i", 0.4304, 0.2302, 0.9389], ["C", "2i", 0.4886, 0.782, 0.6737], ["O", "2i", 0.0898, 0.0942, 0.8569], ["O", "2i", 0.2489, 0.1149, 0.1019]], "relaxed_in": "r²SCAN+rVV10", "before_relaxation": {"source": "a measured one from the Crystallography Open Database", "space_group": "P-1", "cell": {"a": 6.481, "b": 7.195, "c": 11.481, "alpha": 93.54, "beta": 97.43, "gamma": 96.56}, "sites": [["N", "2i", 0.2589, 0.6763, 0.9452], ["N", "2i", 0.407, 0.7505, 0.8762], ["H", "2i", 0.0296, 0.7046, 0.7606], ["H", "2i", 0.0757, 0.2955, 0.443], ["H", "2i", 0.1102, 0.5432, 0.114], ["H", "2i", 0.1781, 0.7418, 0.4276], ["H", "2i", 0.1965, 0.143, 0.6674], ["H", "2i", 0.2117, 0.7191, 0.1979], ["H", "2i", 0.2659, 0.3537, 0.7126], ["H", "2i", 0.323, 0.5369, 0.195], ["H", "2i", 0.357, 0.1997, 0.2928], ["H", "2i", 0.4341, 0.2142, 0.7082], ["H", "2i", 0.4658, 0.2035, 0.4966], ["Cu", "1a", 0, 0, 0], ["C", "2i", 0.0707, 0.7219, 0.5877], ["C", "2i", 0.1327, 0.7228, 0.7081], ["C", "2i", 0.2209, 0.7463, 0.511], ["C", "2i", 0.24, 0.615, 0.1486], ["C", "2i", 0.2682, 0.1798, 0.8457], ["C", "2i", 0.2934, 0.2269, 0.7224], ["C", "2i", 0.3476, 0.7507, 0.7528], ["C", "2i", 0.3575, 0.6867, 0.0529], ["C", "2i", 0.4063, 0.1898, 0.0586], ["C", "2i", 0.4315, 0.7767, 0.556], ["C", "2i", 0.4319, 0.2275, 0.9408], ["C", "2i", 0.4965, 0.7791, 0.6768], ["O", "2i", 0.0913, 0.095, 0.859], ["O", "2i", 0.247, 0.1131, 0.101]]}}, "measured": ["Measured at 95 K: a = 6.481 Å, b = 7.195 Å, c = 11.481 Å, α = 93.54°, β = 97.43° and γ = 96.56° (Inorganica Chimica Acta, 2020; COD 1564580). The relaxed volume is 4.2% smaller. In the measured cell, the relaxed fractional coordinates put every atom but H within 0.12 Å of its measured place, and every H within 0.25 Å. A measured place of H is often rough, above all where it was found with X-rays, which hardly see H and put it too near the atom that it is bonded to."], "notes_on_the_results": {"notes": ["DFT reaches this structure both by itself and after a learned potential has taken the relaxation's first steps. No distortion of lower symmetry was looked for, except any that an order of spins or orbitals brings, so the crystal may be unstable against one.", "The lowest orders that were compared lie within 1 meV per magnetic atom of each other, so in this method the crystal would order only below about 10 K, if at all, unless other pairs of spins couple more strongly.", "The strongest bonds, judged by their lengths, form separate CuC₂₄O₄N₄H₂₂ groups, and the shortest contact between those is H–H at 2.23 Å. Between atoms other than H it is N–Cu at 3.04 Å.", "The magnetic order is undecided, since the lowest states are too close to rank with confidence.", "The band gap is indirect, from the zone-boundary point k = (−0.5, 0.5, 0.5) to the zone-boundary point k = (0, 0, 0.5). Both edges of the gap belong to the minority spin. The least direct gap within one spin lies at the zone-boundary point k = (−0.5, 0.5, 0.5). Here k is in the reciprocal axes of the conventional cell."]}, "run_times": {"relaxation_and_ground_state": ["The learned potential PET-MAD, first guess at the structure, which DFT may not use (55 atoms): 40 s on 4 vCPUs (Intel Xeon).", "r²SCAN+rVV10 single point, 17 runs: from 5 s (55 atoms, 12 k-points, light settings) to 15 s (110 atoms, 9 k-points, spin-polarised, light settings) on 16 vCPUs (AMD EPYC), summing to 3.2 min.", "r²SCAN+rVV10 relaxation, 5 runs (spin-polarised): from 20 s (55 atoms, 24 k-points, 2 steps) to 53 s (55 atoms, 18 k-points, 16 steps) on 16 vCPUs (AMD EPYC), summing to 3.3 min.", "r²SCAN+rVV10 single point with band energies, 3 runs (55 atoms, 80 k-points, spin-polarised): from 43 s (bands at 59 k-points) to 68 s (bands at 104 k-points) on 16 vCPUs (AMD EPYC), summing to 2.6 min.", "Together these used 2.4 vCPU-hours."]}}